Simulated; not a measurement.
{"formula": "LaGaO3", "space_group": "Pm-3m", "property": "infrared spectrum", "method": {"name": "r²SCAN, from the harmonic vibrations at Γ and the Born charges", "program": "dft", "known_error": "In our tests of r²SCAN on 200 measured infrared and Raman lines of 41 crystals, half of the frequencies were within 1.6% and nine in ten within 7%, soft ones worst, but no intensity was compared with a measurement."}, "notes": ["By symmetry, the optical modes are 3T1u, seen in infrared spectra alone; and T2u, seen in neither.", "The lines are at their harmonic, transverse frequencies. Stability away from Γ wasn't calculated. Intensities are areas, averaged over directions and for a mole of the formula as it's written. A relative one has the largest as 100, and is null where symmetry forbids the line. Only the main shares of the kinetic energy are given. A line with no motion named may still stretch bonds.", "The remaining notes are on the crystal's structure and ground state.", "The gap in r²SCAN is typically 20 to 30% too narrow, by our tests."], "caution": "Some of these results are doubtful; see the notes after them.", "values": {"infrared_active_lines": 3, "strongest_line_cm-1": 269, "its_intensity_km_per_mol": 1879, "total_intensity_km_per_mol": 4458, "highest_polar_longitudinal_frequency_cm-1": 716, "lines": [{"frequency_cm-1": 83, "symmetry": "T1u", "relative_intensity": 99, "raman_active": false, "kinetic_energy": "O 43%, La 42%"}, {"frequency_cm-1": 207, "symmetry": "T2u", "relative_intensity": null, "raman_active": false, "kinetic_energy": "O 100%"}, {"frequency_cm-1": 269, "symmetry": "T1u", "relative_intensity": 100, "raman_active": false, "kinetic_energy": "Ga 52%, O 44%"}, {"frequency_cm-1": 656, "symmetry": "T1u", "relative_intensity": 38, "raman_active": false, "kinetic_energy": "O 95%", "motion": "stretches Ga–O"}]}, "structure": {"cell": {"a": 3.878}, "sites": [["La", "1a", 0, 0, 0], ["Ga", "1b", 0.5, 0.5, 0.5], ["O", "3c", 0, 0.5, 0.5]], "relaxed_in": "r²SCAN", "starting_structure": "a calculated one from the Materials Project"}, "ground_state": {"method": "r²SCAN", "program": "dft", "energy_above_hull_meV_per_atom": 40, "magnetic_order": "none"}, "notes_on_the_results": {"notes": ["The second strongest line, at 83 cm⁻¹, is 99% as strong as the strongest, so a small error could make them change places.", "The Born charges, as means over directions and each element's atoms, are 4.45 for La, 3.23 for Ga and −2.56 for O. A flat surface's strongest phonon polariton, at which the permittivity is −1, lies at 455 cm⁻¹.", "The remaining notes are on the crystal's structure and ground state.", "The crystal lies 40 meV per atom above another structure of this formula, a measured one (COD 1526869) in space group Pnma."]}, "run_times": {"this_property": ["r²SCAN DFPT Γ-point phonons, permittivity and Born charges with their ground state (5 atoms, 256 k-points, 256-point k-mesh for the field's response in a reduced basis): 41 s on 4 vCPUs (AMD EPYC)."]}}